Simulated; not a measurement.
{"formula": "Tl2TeI2Cl4", "space_group": "I4/m", "property": "lattice thermal conductivity", "of": {"temperature_K": 600}, "method": {"name": "the phonons' Boltzmann equation with three-phonon, four-phonon and isotope scattering, and wave-like tunnelling between branches, on forces from r²SCAN+rVV10", "program": "The DFT code, phono3py 4.13 and FourPhonon 1.3, with our own scripts for the force constants", "known_error": "In our tests near 300 K, some in PBEsol, crystals that were too anharmonic for this method or had imaginary modes came out at 0.3 to 4 times the measured value."}, "notes": ["I and Cl are ordered here on sites with like surroundings, over which a real sample may mix them at random. The conductivity is the ordered model's. Scattering by disorder is left out, so the disordered alloy's may be several times lower, above all where it mixes unlike masses.", "Wavevectors q are in the reciprocal axes of the conventional cell.", "The vibrations are calculated without spin–orbit coupling, which can shift them with such heavy atoms.", "The remaining notes are on the crystal's structure and ground state.", "Without spin–orbit coupling, the gap in r²SCAN+rVV10 of a halide of Tl or Pb is typically about 10% too narrow."], "caution": "Some of these results are doubtful; see the notes after them.", "values": {"conductivity_W_per_m_K": null}, "structure": {"cell": {"a": 7.208, "c": 11.088}, "sites": [["Tl", "4d", 0, 0.5, 0.25], ["Te", "2a", 0, 0, 0], ["I", "4e", 0, 0, 0.2657], ["Cl", "8h", 0.1764, 0.3064, 0]], "relaxed_in": "r²SCAN+rVV10", "starting_structure": "a calculated one, made by putting other elements into a structure from the Materials Project or the Crystallography Open Database and relaxing it with the learned potential PET-OMat"}, "ground_state": {"method": "r²SCAN+rVV10", "program": "dft", "energy_above_hull_meV_per_atom": 8, "magnetic_order": "none"}, "notes_on_the_results": {"notes": ["The conductivity isn't settled, since in displacements as large as thermal motion's at 600 K the cubic forces are 33.5% of the harmonic ones, and we trust force constants of the lattice at rest only up to 30%. The fitted force constants give no imaginary phonon.", "Its phonons' widths are on average 42.6% of their frequencies, counting none as over 100%, where we trust this perturbation theory only up to 8%. Without four-phonon scattering, whose calculated rates are unsure once they are so high, the mean width would be 17.6%. The solution itself came to 0.21 W/(m K), as a mean over directions. That and the figures below may be far off, and count as no values. In our tests, crystals that were too anharmonic mostly came out at 0.4 to 0.9 times their measured conductivities, but CuI at 4 times. The force constants were fitted to the forces in 132 randomly displaced supercells, with Born charges found by perturbation theory with r²SCAN.", "By direction, the solution came to 0.22 W/(m K) in the plane of a and b, and 0.18 along c.", "The heat capacity is 1.28 MJ/(m³ K). In displacements as large as classical thermal motion's, the cubic forces are 34% of the harmonic ones. The strongest bonds set that figure, which says little of a loosely held atom. Over all the modes, most of which carry little heat, the phonons' widths are on average 42.6% of their frequencies, and would be 17.6% without four-phonon scattering. Four-phonon collisions make 45% of the scattering of those that carry the heat.", "Half of the heat is carried by phonons below 26 cm⁻¹, and nine tenths below 225, in a spectrum that reaches 267 and whose widest gap runs from 134 to 169. Half is carried by free paths of over 0.83 nm, in modes that hold 1.7% of the heat capacity. Half is carried by phonons that are faster than 1.0 km/s, and half by those that live longer than 0.63 ps. These medians follow whichever modes still carry the heat, so more scattering can raise them.", "By frequency, in steps of 25 cm⁻¹ from zero, the shares of the heat are 50, 16, 5, 0, 4, 0, 3, 10, 2 and 10%, with 1% above 250. By branch, counted from the lowest at each wavevector, the first 6 carry 16, 19, 17, 3, 3 and 5%, and the other 21 together 39%.", "These are the 8 modes with the largest shares of the heat on this mesh of 1,134 wavevectors, each with its number of equivalent wavevectors, its frequency, speed and lifetime, and their joint share: branch 2 at q = (1/9, 0, 0), ×4, 6 cm⁻¹, 1.2 km/s, 16 ps, 3.7%; branch 3 at q = (1/9, 0, 0), ×4, 12 cm⁻¹, 2.3 km/s, 4.0 ps, 3.7%; branch 1 at q = (1/9, 0, 0), ×4, 5 cm⁻¹, 0.97 km/s, 21 ps, 3.3%; branch 3 at q = (0, 0, 1/7), ×2, 11 cm⁻¹, 2.5 km/s, 5.7 ps, 2.3%; branch 3 at q = (1/9, 1/9, 0), ×4, 15 cm⁻¹, 2.0 km/s, 4.1 ps, 2.3%; branch 3 at q = (1/9, 0, 1/7), ×8, 15 cm⁻¹, 1.9 km/s, 2.3 ps, 2.2%; branch 2 at q = (1/9, 0, 1/7), ×8, 9 cm⁻¹, 1.2 km/s, 5.0 ps, 2.1%; branch 1 at q = (1/9, 0, 1/7), ×8, 7 cm⁻¹, 0.94 km/s, 8.6 ps, 2.1%. The modes nearest Γ also stand for the longer waves that the mesh misses, so their shares, and those of the lowest frequencies, depend on the mesh. The four-phonon rates are sampled at random, so the lifetime and share of a mode that is scattered mostly that way can be far off.", "It would be 30% higher without four-phonon scattering, the same with one isotope of each element, and the same by relaxation times, which treat every collision as resisting the flow. Tunnelling between modes gives 72% of it, or 0.15 W/(m K), which is left out of the shares of the heat above. Our own correction for the longest sound waves, which phono3py's mesh samples poorly, gives 3% of the conductivity. In grains of 100 nm, whose walls scatter every phonon, it is 0.21 W/(m K), or 100% as much. That includes 0.15 W/(m K) of tunnelling, which was calculated again with the walls' scattering added to the modes' widths. Of the heat in those grains, tunnelling aside, half is carried below 28 cm⁻¹ and nine tenths below 226, and the lowest three branches carry 49%. With tunnelling, the conductivity within such a grain is 0.22 W/(m K) along a, 0.22 along b and 0.18 along c. Tunnelling isn't calculated again for the mean values without four-phonon scattering and with one isotope of each element, but is held at 0.15 W/(m K).", "By the fitted force constants, the lowest optical mode at Γ is 22 cm⁻¹, moving the atoms mostly perpendicular to c, with 57% of its kinetic energy on Tl and 39% on I; and the lowest mode of the waves that double the cell, at q = (1/2, 0, 1/2), is 16 cm⁻¹, with 70% of its kinetic energy on Tl and 15% on I. Under 40 cm⁻¹ the fit can be off by tens of cm⁻¹, and can hide a weak instability. A mode can be low because its atoms are heavy, so these shares needn't show which atom is held most loosely.", "At 600 K its phonons are strongly damped. Heat then also shifts their frequencies, which is left out, and can change the value by a third or more.", "A separate calculation of its harmonic spectrum, by frozen waves, found no imaginary mode at its own wavevectors."]}, "run_times": {"this_property": ["Drawing of randomly displaced supercells: 1 s on 4 vCPUs (AMD EPYC).", "r²SCAN+rVV10 single point, 38 runs: from 11 s (45 atoms, 4 k-points) to 41 s (45 atoms, 9 k-points) on 16 vCPUs (Intel Xeon), summing to 11 min.", "r²SCAN+rVV10 single point, 98 runs: from 11 s (27 atoms, 4 k-points) to 48 s (36 atoms, 4 k-points) on 4 vCPUs, summing to 41 min.", "r²SCAN DFPT permittivity and Born charges with their ground state (9 atoms, 4×4×4 k-mesh, further k-points of its own for the field's response): 24 s on 16 vCPUs (Intel Xeon).", "phono3py and FourPhonon, phonon Boltzmann transport with three-phonon scattering and randomly sampled four-phonon processes, after a fit of force constants to given forces (9 atoms, 1,134 three-phonon q-points): 2.9 min on 16 vCPUs (AMD EPYC).", "Together these used 6.6 vCPU-hours."]}}